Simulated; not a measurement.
{"formula": "CsAgP2O6", "space_group": "P2_1/c", "property": "band gap under pressure", "method": {"name": "r²SCAN, from cells of slightly less and more volume with the shape and atoms relaxed, at 0 K", "program": "dft", "known_error": "In our tests of r²SCAN on nine mostly stiff crystals without moments, the gap's dE/d ln V was on average 1.0 eV from the measured one and its dE/dP 7 meV per GPa, though a soft crystal's error per GPa can be many times that."}, "notes": ["The remaining notes are on the crystal's structure and ground state.", "r²SCAN puts Cu's and Ag's filled d levels too high, so such a compound's gap is typically 0.8 to 1.5 eV too narrow, and can close."], "caution": "Some of these results are doubtful; see the notes after them.", "values": {"gap_slope_with_pressure_meV_per_GPa": 9.0, "gap_slope_with_log_volume_eV": -0.32, "least_direct_gap_slope_with_log_volume_eV": -0.27, "hydrostatic_bulk_modulus_GPa": 35.3}, "structure": {"cell": {"a": 6.475, "b": 13.712, "c": 7.501, "beta": 98.35}, "sites": [["Cs", "4e", 0.2377, 0.1591, 0.2446], ["Ag", "4e", 0.3122, 0.0277, 0.6864], ["P", "4e", 0.1823, 0.6385, 0.8682], ["P", "4e", 0.3268, 0.6668, 0.5163], ["O", "4e", 0.0305, 0.1504, 0.5828], ["O", "4e", 0.1625, 0.6684, 0.6581], ["O", "4e", 0.23, 0.6124, 0.3539], ["O", "4e", 0.2952, 0.5436, 0.8977], ["O", "4e", 0.3409, 0.7188, 0.9677], ["O", "4e", 0.459, 0.1423, 0.894]], "relaxed_in": "r²SCAN", "starting_structure": "a calculated one from the Materials Cloud three-dimensional crystals database, as copied in the data set Massive Atomic Diversity"}, "ground_state": {"method": "r²SCAN", "program": "dft", "energy_above_hull_meV_per_atom": 0, "band_gap_eV": 3.42, "magnetic_order": "none"}, "notes_on_the_results": {"notes": ["With 2% less and more volume (steps of 0.02 in ln V), and the shape and atoms relaxed, the pressure changes by +0.75 and −0.66 GPa, which is a bulk modulus of 35.3 GPa. Each 1% of volume changes a by 0.54%, b by 0.15% and c by 0.30%, and the angles too.", "The r²SCAN gap changes by +8 meV when squeezed and by −5 meV when stretched, so dE/d ln V is −0.32 eV and dE/dP is 9.0 meV per GPa.", "The least direct gap changes by +7 meV when squeezed and by −4 meV when stretched, so its dE/d ln V is −0.27 eV and its dE/dP is 7.6 meV per GPa.", "A slope of under 1 eV in the volume is within the method's error, so even its sign is unsure."]}, "run_times": {"this_property": ["r²SCAN relaxation in a fixed cell, 9 runs (40 atoms, 60 k-points): from 51 s (4 steps) to 2.3 min (5 steps) on 16 vCPUs (Intel Xeon), summing to 14 min.", "r²SCAN single point with band energies, 3 runs (40 atoms, 18 k-points): from 13 s to 37 s (both of those: bands at 29 k-points) on 16 vCPUs, summing to 82 s.", "Together these used 4.0 vCPU-hours."]}}